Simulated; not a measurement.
{"formula": "C9H11N3S2", "space_group": "P-1", "property": "effective masses", "method": {"name": "r²SCAN+rVV10 without spin–orbit coupling or phonons, as the bare bands' conductivity masses, averaged over each edge's carriers at 300 K", "program": "The DFT code and BoltzTraP2 26.3.1"}, "notes": ["A carrier's mass is the harmonic mean over directions.", "The distance to the next band is the least at one k-point, among the states within 0.1 eV of the edge.", "Coordinates of k are in the reciprocal axes of the conventional cell.", "The remaining notes are on the crystal's structure and ground state.", "In a crystal of molecules, the gap in r²SCAN+rVV10 was typically 35 to 45% narrower than by G₀W₀ in our tests."], "caution": "Some of these results are doubtful; see the notes after them.", "structure": {"cell": {"a": 6.291, "b": 7.264, "c": 12.064, "alpha": 72.61, "beta": 73.39, "gamma": 79.44}, "sites": [["C", "2i", 0.0365, 0.1901, 0.2139], ["C", "2i", 0.0252, 0.7496, 0.0097], ["C", "2i", 0.0627, 0.7042, 0.131], ["C", "2i", 0.1885, 0.185, 0.0094], ["C", "2i", 0.1704, 0.7492, 0.8125], ["C", "2i", 0.2198, 0.1563, 0.1224], ["C", "2i", 0.2871, 0.6209, 0.1517], ["C", "2i", 0.2734, 0.8338, 0.4882], ["C", "2i", 0.2828, 0.2796, 0.5868], ["H", "2i", 0.0387, 0.6074, 0.3573], ["H", "2i", 0.0545, 0.1734, 0.3032], ["H", "2i", 0.1214, 0.8896, 0.4573], ["H", "2i", 0.2848, 0.4683, 0.202], ["H", "2i", 0.2608, 0.6845, 0.542], ["H", "2i", 0.3254, 0.162, 0.9351], ["H", "2i", 0.3174, 0.7219, 0.7433], ["H", "2i", 0.3852, 0.113, 0.1384], ["H", "2i", 0.3384, 0.6967, 0.2041], ["H", "2i", 0.3005, 0.9244, 0.5392], ["H", "2i", 0.4098, 0.6269, 0.0668], ["N", "2i", 0.0966, 0.311, 0.6717], ["N", "2i", 0.1116, 0.2633, 0.7867], ["N", "2i", 0.2022, 0.7188, 0.9216], ["S", "2i", 0.2907, 0.3488, 0.4412], ["S", "2i", 0.4913, 0.8413, 0.3539]], "relaxed_in": "r²SCAN+rVV10", "starting_structure": "a measured one from the Crystallography Open Database"}, "values": {"electron_mass_mₑ": 1.9, "electron_masses_by_direction_mₑ": {"at 19° from the normal to the ab plane": 1.3, "at 11° from the normal to the bc plane": 2.0, "at 12° from b": 3.0}, "electron_density_of_states_mass_mₑ": 1.8, "effective_density_of_conduction_states_at_300_K_per_cm3": 6.1e+19, "conduction_bottom_at": "zone-boundary point k = (0.5, 0, 0)", "distance_to_the_next_conduction_band_eV": 0.3, "hole_mass_mₑ": 9.2, "hole_masses_by_direction_mₑ": {"at 24° from [1−10]": 5.5, "at 20° from [111]": 11, "at 3° from [11−1]": 18}, "hole_density_of_states_mass_mₑ": 8.6, "effective_density_of_valence_states_at_300_K_per_cm3": 6.3e+20, "valence_top_at": "near k = (0.29, −0.34, 0.14)", "distance_to_the_next_valence_band_eV": 0.01}, "ground_state": {"method": "r²SCAN+rVV10", "program": "dft", "energy_above_hull_meV_per_atom": 233, "magnetic_order": "none"}, "notes_on_the_results": {"notes": ["The remaining notes are on the crystal's structure and ground state.", "The crystal's relaxation moved far from the starting structure.", "Its volume ends 8% smaller and its cell's b ends 11% shorter than in the measured structure from which it began. The calculation leaves out thermal and zero-point expansion."], "on_the_method": {"known_error": "We have no test on crystals of molecules or on bands as narrow as its holes', whose masses depend strongly on the functional, and whose real carriers often hop as small polarons."}}, "run_times": {"this_property": ["r²SCAN+rVV10 single point with band energies, 6 runs (50 atoms, 24 k-points): from 6 s (bands at 1 k-point) to 37 s (bands at 320 k-points) on 16 vCPUs (AMD EPYC), summing to 2.2 min.", "BoltzTraP2, band interpolation and Boltzmann transport (50 atoms, 6 bands, 478 irreducible k-points): 4 s on 4 vCPUs (AMD EPYC).", "Together these used 36 vCPU-minutes."]}}